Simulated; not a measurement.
{"formula": "Bi3ScMo2O12", "space_group": "C2/c", "property": "relaxed structure and formation energy", "method": {"name": "r²SCAN", "program": "dft", "known_error": "On oxides and halides in our tests, it missed measured formation enthalpies by 0.07 eV per atom and volumes by 1% on average. Its competing phases and elements may have used any of our builds. Put on one zero, their energies agreed within 0.13 meV per atom in nine of ten, but about one magnetic run in fifty ended in another state."}, "notes": ["A learned potential took the relaxation's first steps, and DFT finished it. No distortion of lower symmetry was looked for, except any that an order of spins or orbitals brings, so the crystal may be unstable against one.", "The values with spin–orbit coupling rest on a further run, with no atom moved. All the others leave it out. In our tests on four compounds of Pb, formation energies lay 0.12 eV per atom below measured enthalpies on average without the coupling, and 0.03 below with it.", "The hull is built from a list of measured and predicted phases of these elements, in the same method. Most of those were relaxed by a learned potential and then loosely by DFT, which in a few left the potential's cell as it was.", "In our tests the cohesive energies of 22 transition metals missed by 0.4 eV per atom on average, and a compound carries its elements' errors in proportion.", "Without spin–orbit coupling, which lowers free atoms of Tl, Pb, Bi and Po, the cohesive energy is too high.", "A label such as Bi1 counts that element's sites, in the structure's order.", "The formation energy is relative to rhombohedral Bi, hcp Sc (ferromagnetic in r²SCAN, unlike the real metal; the moments lower that metal by about 40 meV per Sc atom), bcc Mo and O₂ molecules.", "Our list of phases has no other structure of this formula, so none was compared.", "The relaxed crystal is itself among the listed phases, one from the Materials Project.", "With spin–orbit coupling a gap in r²SCAN is usually too narrow, so it needn't be nearer the real one than the gap without."], "caution": "Some of these results are doubtful; see the notes after them.", "structure": {"cell": {"a": 17.03, "b": 11.61, "c": 5.316, "beta": 104.54}, "sites": [["Bi", "4e", 0, 0.1621, 0.25], ["Bi", "8f", 0.1542, 0.3823, 0.4339], ["Sc", "4e", 0, 0.5897, 0.25], ["Mo", "8f", 0.1695, 0.1271, 0.9302], ["O", "8f", 0.0487, 0.2945, 0.53], ["O", "8f", 0.0822, 0.4764, 0.0843], ["O", "8f", 0.097, 0.0422, 0.7222], ["O", "8f", 0.1174, 0.2145, 0.1233], ["O", "8f", 0.216, 0.2129, 0.7356], ["O", "8f", 0.2488, 0.0451, 0.1346]], "relaxed_in": "r²SCAN", "before_relaxation": {"source": "a calculated one from the Materials Project", "space_group": "C2/c", "cell": {"a": 17.196, "b": 11.755, "c": 5.385, "beta": 104.61}, "sites": [["Bi", "4e", 0, 0.1632, 0.25], ["Bi", "8f", 0.1543, 0.3827, 0.4308], ["Sc", "4e", 0, 0.5903, 0.25], ["Mo", "8f", 0.1687, 0.1287, 0.9273], ["O", "8f", 0.0494, 0.2956, 0.5306], ["O", "8f", 0.0817, 0.4767, 0.0836], ["O", "8f", 0.0945, 0.0437, 0.7212], ["O", "8f", 0.1159, 0.2177, 0.1203], ["O", "8f", 0.2164, 0.2128, 0.7312], ["O", "8f", 0.2475, 0.045, 0.1329]]}}, "values": {"formation_energy_eV_per_atom": -2.095, "energy_above_hull_meV_per_atom": 0, "cohesive_energy_eV_per_atom": 5.22, "band_gap_eV": 3.1, "gap_is_direct": false, "least_direct_gap_eV": 3.13, "density_g_per_cm3": 6.89, "volume_Å3_per_atom": 14.13, "magnetic_order": "none", "formation_energy_with_spin_orbit_eV_per_atom": -2.011, "band_gap_with_spin_orbit_eV": 2.97, "least_direct_gap_with_spin_orbit_eV": 3.0, "dimensions_of_bonding": 3, "is_polar": false, "nearest_neighbours_Å": {"Mo–O": 1.74, "Sc–O": 2.09, "Bi–O": 2.16}, "neighbours": {"Bi1": "8 O (4 at 2.16 to 2.34 and 4 at 2.91 to 2.98 Å)", "Bi2": "8 O at 2.23 to 2.81 Å", "Sc": "6 O (2 at 2.09, 2 at 2.11 and 2 at 2.26 Å)", "Mo": "4 O at 1.74 to 1.82 Å [MoO₄ tetrahedron, angles 106 to 113°]", "O1": "1 Sc at 2.09 Å and 2 Bi at 2.16 and 2.23 Å", "O2": "2 Sc at 2.11 and 2.26 Å and 2 Bi at 2.24 and 2.31 Å", "O3": "1 Mo at 1.74 Å and 2 Bi at 2.91 and 2.98 Å", "O4, O5 and O6": "1 Mo at 1.76 to 1.82 Å and 2 Bi at 2.34 to 2.81 Å"}, "shortest_distances_of_other_pairs_Å": {"Sc–Sc": 3.38, "Bi–Sc": 3.47, "Bi–Bi": 3.62, "Bi–Mo": 3.72, "Mo–Mo": 3.9}, "lowest_mixture_of_other_formulas": [{"formula": "Bi2MoO6", "space_group": "Pca2_1", "share_of_atoms": 0.75, "formation_energy_eV_per_atom": -1.745, "structure_is_from": "the Materials Project"}, {"formula": "Sc2Mo3O12", "space_group": "Pbcn", "share_of_atoms": 0.157, "formation_energy_eV_per_atom": -2.667, "structure_is_from": "the Materials Project"}, {"formula": "Sc2O3", "space_group": "Ia-3", "share_of_atoms": 0.093, "formation_energy_eV_per_atom": -3.857, "structure_is_from": "the Materials Project"}], "energy_above_that_mixture_meV_per_atom": -9}, "notes_on_the_results": {"notes": ["Through its 8 O, Bi1 shares edges with 4 Bi, and corners with 2 Sc and 6 Mo. Through its 8 O, Bi2 shares edges with 4 Bi and 2 Sc, and corners with 1 Sc and 5 Mo. Through its 6 O, Sc shares edges with 4 Bi and 2 Sc, and corners with 4 Bi. Through its 4 O, Mo shares corners with 8 Bi.", "No moments survive from a start with parallel spins.", "The band gap is indirect, from a point near k = (1.17, 0, −0.43) to a point near k = (0.33, 0, −0.45). At their nearest, the two edges' k-points lie 0.21 Å⁻¹ apart. The least direct gap lies at a point near k = (1, 0, −0.43). Here k is in the reciprocal axes of the conventional cell.", "Its band edges weren't searched for again with spin–orbit coupling, so its gap with that may be too wide.", "Without spin–orbit coupling, a wide gap in r²SCAN of an oxide of Bi is typically within about 10% of the measured edge of absorption."]}, "run_times": {"relaxation_and_ground_state": ["The learned potential PET-MAD, first guess at the structure, which DFT may not use (36 atoms): 12 s on 4 vCPUs (AMD EPYC).", "r²SCAN single point (36 atoms, 24 k-points, spin-polarised): 17 s on 16 vCPUs (AMD EPYC).", "r²SCAN single point (36 atoms, 12 k-points): 16 s on 4 vCPUs (AMD EPYC).", "r²SCAN relaxation, 2 runs (36 atoms): 23 s (105 k-points, 2 steps) and 31 s (24 k-points, 9 steps) on 16 vCPUs (AMD EPYC).", "r²SCAN single point with band energies, 3 runs (36 atoms, 24 k-points): from 17 s (bands at 31 k-points) to 26 s (bands at 54 k-points) on 16 vCPUs (AMD EPYC), summing to 61 s.", "r²SCAN+SOC single point with band energies (36 atoms, 12 k-points, bands at 14 k-points): 33 s on 16 vCPUs (AMD EPYC).", "Together these used 46 vCPU-minutes."]}}